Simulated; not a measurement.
{"what": "Modifying a surface, as before an etch: added HBr, on bare wurtzite ZnO(10-10)", "coverage": "1 HBr molecule in the cell, which is 0.7 per nm², or 1/8 for each (1×1) cell of the unreconstructed face", "series": "The coverage changes, through 1, 2, 4, 6, 8 and 12 in the cell.", "method": "Plane-wave PAW DFT in our DFT code, with a smooth cutoff centred on 570 eV, a Γ-centred 2×2 mesh, a dipole correction, and Gaussian smearing of 0.02 eV, extrapolated to zero. Slabs and gases were relaxed in r²SCAN+rVV10. RPBE, rev-vdW-DF2 and HSE06 are single points on the r²SCAN+rVV10 structures and lattice, and of those only rev-vdW-DF2 has dispersion. The cell keeps the untreated lattice, so a modified layer can be strained. Energies have no zero-point, thermal or spin–orbit terms, and none is a barrier. Each slab's energy had a search for lower electronic states, spin-polarised ones included (a lighter one in HSE06). Each gas is the lowest of a few shapes, in each functional's own lowest spin, which needn't be the measured ground state.", "starting_surface": "Zn₆₄O₆₄, over 134.1 Å². The slab was cut from the bulk crystal, with 4 bilayers, of which the lowest 2 are held. Its back is bare and relaxed.", "search": "Basin hopping with short anneals, on the learned potentials PET-MAD-XS and PET-MAD-S (1.6), which have no spin, tried 5,971 structures, with the added atoms on the surface, in its bonds and beneath it. The lowest structures with other added elements were also tried here, first on a learned potential. The surface's own atoms could move, but none was added or lost. A structure didn't count if a molecule had come off (but for a hydride that hydrogen bonds hold), if two like added atoms had bonded, if one lay among the held atoms, or if it stood over 6 Å above the starting top. DFT calculated 14 of them and relaxed 6, with PET-MAD-S choosing the optimiser's steps. The lowest in this cell needn't be the real surface's form, nor one that it can reach.", "known_errors": "This surface's values haven't been checked against measurements. On elemental metals, r²SCAN+rVV10 overbound 14 measured adatoms by a mean 12% of their bonds (0.41 eV), and RPBE erred by 5%. Against nine measured enthalpies of reactions among main-group gases, the bare electronic energies were off by a mean 2% (0.16 eV) in r²SCAN+rVV10, 8% in RPBE, 5% in rev-vdW-DF2 and 2% in HSE06. Against four of tungsten's fluorides, which also lack spin–orbit coupling, r²SCAN+rVV10 overbound by a mean 7% (0.9 eV). Removal energies haven't been checked against measurements, and aren't etch rates. They can jump by several eV between coverages, with how well the hole heals. Of about 1,600 whose remaining atoms another calculation also reached, a fifth were over 10% lower with the rest in its lowest known form. RPBE's removal energies can be far below the others'. In one test each on Si, TiN and HfO₂, relaxing the slabs in RPBE at its own volume raised them by 1, 5 and 19% (up to 0.65 eV), which closed under a fifth of that difference. A second search, twice as hard and from another seed, ended over 0.05 eV a cell above or below the first in 3 of 78 plain overlayers, and in 33 of 76 rebuilt layers. Those 33 differed by a median 3% of the mean reaction energy (0.04 eV), and four by over 10%. On the same structures and one k-point, VASP differed from our DFT code by a mean 0.7% in both 173 reaction energies (0.01 eV) and 100 removal energies (0.03 eV).", "lowest_structure_in_r²SCAN+rVV10": "The added atoms lie on the surface, and break none of its back bonds. Still whole: 0 of the 1 HBr.", "reaction_energies_eV (negative is downhill)": [{"reaction": "HBr(g) → HBr(surface, split or whole)", "mean_from_the_starting_surface": {"r²SCAN+rVV10": -2.43, "RPBE": -1.82, "rev-vdW-DF2": -2.18, "HSE06": -2.2}, "methods_on_its_sign": "they agree"}], "the_modified_layer": {"about": "All in r²SCAN+rVV10, as means over each group. For the surface's own atoms, two numbers are the values before and after the modification. Bonds are judged by distance. A back bond joins two of the starting surface's atoms, other than H and terminal groups, and counts as broken once it's 25% longer or another atom has gone into it. ICOHP (more negative for a stronger covalent bond, and not a bond energy) and the bond order ICOBI come from our DFT code's own, still provisional projection, and compare only between bonds of the same elements. Bader's charges are left out where their basins are in doubt. Löwdin's depend on the projection, and show only trends.", "added_atoms": [{"atoms": "1 Br, bonded to 2 Zn", "height_over_those_Å": 1.98, "Bader_charge_e": -0.56, "Löwdin_charge_e": -0.55, "Br–Zn": {"length_Å": 2.509, "range_Å": [2.42, 2.59], "ICOHP_eV": -1.58, "ICOBI": 0.28}}, {"atoms": "1 H, bonded to 1 O", "height_over_those_Å": 0.93, "Bader_charge_e": 0.59, "Löwdin_charge_e": 0.41, "H–O": {"length_Å": 0.966, "ICOHP_eV": -9.3, "ICOBI": 0.79}}], "lowest_and_highest_added_atom_over_the_starting_top_Å": [0.9, 2.0], "mean_distance_to_the_nearest_like_added_atom_Å": {"Br": 10.39, "H": 10.39}, "the_surface's_atoms": [{"atoms": "1 O, bonded to 1 H of the added atoms", "rise_Å": -0.03, "Bader_charge_e": [-1.24, -1.25], "change_of_Löwdin_charge_e": 0.24, "back_bonds_an_atom": {"before": 3.0, "kept": 3.0}, "kept_back_bonds": {"to": "Zn", "length_Å": [1.884, 2.042], "ICOHP_eV": [-2.56, -1.6], "ICOBI": [0.339, 0.19]}}, {"atoms": "2 Zn, bonded to 1 Br of the added atoms", "rise_Å": 0.37, "Bader_charge_e": [1.24, 1.25], "change_of_Löwdin_charge_e": -0.02, "back_bonds_an_atom": {"before": 3.0, "kept": 3.0}, "kept_back_bonds": {"to": "O", "length_Å": [1.888, 1.97], "ICOHP_eV": [-2.41, -1.94], "ICOBI": [0.328, 0.248]}}], "broken_back_bonds_in_the_cell": 0}, "levels_eV": {"about": "The edges are the highest filled and lowest empty levels on the mesh, from the vacuum over the top face. The whole slab's are often states of its untreated back. They are a thin slab's, which may be surface states, and aren't the bulk's ionisation energy or electron affinity.", "edges": {"r²SCAN+rVV10": {"before": {"whole_slab": [-5.91, -4.65]}, "after": {"whole_slab": [-6.04, -4.75]}}, "HSE06": {"before": {"whole_slab": [-6.7, -4.17]}, "after": {"whole_slab": [-6.86, -4.3]}}}, "rise_of_the_vacuum_level_over_the_held_atoms'_potential": {"r²SCAN+rVV10": 0.11, "RPBE": 0.12, "rev-vdW-DF2": 0.07, "HSE06": 0.14}}, "other_structures": {"others_that_r²SCAN+rVV10_relaxed_to_within_0.01_to_0.2_eV_a_cell": 1, "some_with_other_sites_or_bonds (which needn't be the next lowest)": [{"r²SCAN+rVV10_energy_above_this_one_eV_a_cell": 0.19, "added_atoms": "1 Br bonded to 1 Zn; 1 H bonded to 1 O. Broken bonds of the surface's own: 0."}, {"r²SCAN+rVV10_energy_above_this_one_eV_a_cell": 0.36, "added_atoms": "1 Br bonded to 1 Zn; 1 H bonded to 1 O. Broken bonds of the surface's own: 1. New ones: 1."}]}, "structure": {"about": "Relaxed in r²SCAN+rVV10, in Cartesian Å, and without its 64 deepest atoms.", "cell": [[12.903, 0.0, 0.0], [0.0, 10.392, 0.0], [0.0, 0.0, 29.0]], "added": ["Br 9.55 2.21 13.32", "H 8.14 4.75 12.22"], "others": ["O 4.86 4.56 11.35", "Zn 11.17 2.66 11.34", "Zn 8.17 2.44 11.34", "O 1.63 4.55 11.33", "O 11.28 4.55 11.31", "O 1.61 9.75 11.30", "O 4.84 9.78 11.30", "O 11.28 9.70 11.29", "O 8.07 4.51 11.29", "O 8.08 9.81 11.26", "Zn 1.57 2.73 11.01", "Zn 4.84 2.74 11.01", "Zn 1.61 7.94 10.96", "Zn 4.84 7.97 10.96", "Zn 11.28 7.90 10.96", "Zn 8.08 8.01 10.92", "Zn 12.88 10.38 10.53", "Zn 3.23 5.16 10.52", "Zn 12.90 5.12 10.52", "Zn 3.21 10.37 10.49", "Zn 6.44 0.01 10.48", "O 12.81 1.96 10.47", "Zn 9.72 0.02 10.46", "O 6.51 2.00 10.44", "Zn 6.38 5.18 10.42", "O 3.22 1.95 10.38", "O 6.47 7.13 10.36", "Zn 9.78 5.12 10.36", "O 3.24 7.13 10.36", "O 0.01 7.10 10.35", "O 9.65 7.09 10.34", "O 9.69 1.96 10.22", "O 3.24 4.54 8.57", "O 0.00 9.74 8.56", "O 0.00 4.52 8.56", "O 6.46 4.53 8.55", "O 6.45 9.75 8.55", "O 3.22 9.74 8.54", "Zn 12.86 2.56 8.54", "O 9.68 9.71 8.53", "Zn 6.49 2.56 8.50", "O 9.66 4.55 8.49", "Zn 3.22 2.58 8.45", "Zn 0.01 7.78 8.45", "Zn 3.22 7.78 8.44", "Zn 6.45 7.80 8.44", "Zn 9.68 7.77 8.42", "Zn 9.68 2.58 8.41", "Zn 1.61 5.14 7.65", "Zn 1.60 10.37 7.64", "Zn 11.30 10.35 7.64", "Zn 8.07 10.36 7.64", "Zn 4.83 5.15 7.64", "Zn 4.83 10.37 7.63", "Zn 11.32 5.15 7.63", "Zn 8.05 5.17 7.61", "O 1.59 1.95 7.59", "O 4.86 1.96 7.59", "O 4.84 7.12 7.56", "O 8.05 7.14 7.56", "O 11.30 7.12 7.56", "O 1.62 7.12 7.56", "O 8.05 1.93 7.54", "O 11.31 1.93 7.54"]}, "run_times": ["r²SCAN+rVV10 relaxation of the starting surface in our DFT code, with other functionals' single points (128 atoms): 846 s on 16 vCPUs (AMD EPYC).", "r²SCAN+rVV10 relaxations of a gas in our DFT code, with other functionals' single points (2 atoms): 320 s on 8 vCPUs (AMD EPYC).", "relaxations with the treatment undone, on the learned potential PET-MAD-S (1.6): 26 s on 16 vCPUs (AMD EPYC).", "HSE06 single points in our DFT code, from r²SCAN+rVV10's states, 2 runs (128 to 130 atoms): 46 s each on one H200.", "basin hopping on the learned potentials PET-MAD-XS and PET-MAD-S (1.6), 2 runs (130 atoms): 1,054 to 1,558 s each on 16 vCPUs (AMD EPYC).", "r²SCAN+rVV10 relaxations of a coverage's candidates in our DFT code, with other functionals' single points (130 atoms): 2,142 s on 16 vCPUs (AMD EPYC).", "relaxations with a learned potential, and not DFT (130 atoms): 1 s on one shared H100.", "a look for atoms to remove, on the learned potential PET-MAD-S (1.6): 1 s on 16 vCPUs (AMD EPYC)."]}